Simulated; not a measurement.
{"formula": "GeO2", "space_group": "P4_2/mnm", "property": "relaxed structure and ground state", "method": {"name": "optB88-vdW", "program": "VASP 6.6.1", "in_general": "The crystal is relaxed with density functional theory in VASP, a plane-wave PAW code, using optB88-vdW, a nonlocal van der Waals functional, with spin. DFT starts from a learned potential's guess (PET-MAD or PET-OMat) where that lies near the starting structure, and from the starting structure too where the guess goes far. A few collinear magnetic orders are tried wherever a moment survives, and the relaxation keeps the starting symmetry unless such an order lowers it. All this is at 0 K, for perfectly ordered crystals, without zero-point energy, spin–orbit coupling or a Hubbard U. VASP gives the energies, forces and stresses, and our own optimiser moves the atoms and the cell, with the stress corrected for the finite cutoff."}, "structure": {"cell": {"a": 4.46, "c": 2.907}, "sites": [["Ge", "2a", 0, 0, 0], ["O", "4f", 0.3064, 0.3064, 0]], "relaxed_in": "optB88-vdW", "starting_structure": "a measured one from the Crystallography Open Database", "before_relaxation": {"space_group": "P4_2/mnm", "cell": {"a": 4.397, "c": 2.863}, "sites": [["Ge", "2a", 0, 0, 0], ["O", "4f", 0.3063, 0.3063, 0]]}}, "values": {"volume_Å3_per_atom": 9.64, "density_g_per_cm3": 6.01, "formation_energy_eV_per_atom": -1.8, "band_gap_eV": 1.33, "least_direct_gap_eV": 1.33, "magnetic_order": "none"}, "measured": ["Measured at an unlisted temperature: a = 4.397 Å and c = 2.863 Å (Haines et al., Physics and Chemistry of Minerals, 2000; COD 9006849). The relaxed volume is 4.5% larger. In the measured cell, the relaxed fractional coordinates put every atom within 0.01 Å of its measured place."], "notes_on_the_results": {"notes": ["Relaxed GeO₂: space group P4_2/mnm, 6 atoms in the primitive cell, 9.64 Å³ per atom, 6.01 g/cm³", "Neighbours: Ge has 6 O (4 at 1.90 and 2 at 1.93 Å) [GeO₆ octahedron, angles 80 to 100°]. O has 3 Ge (2 at 1.90 and 1 at 1.93 Å). The shortest Ge–Ge distance is 2.91 Å.", "Formation energy: −1.800 eV per atom, from Ge (space group Fd-3m) and O₂ molecules.", "Magnetism: no moments survive from a start with parallel spins.", "Band gap (optB88-vdW): 1.33 eV, direct, at Γ."]}, "run_times": {"this_calculation": ["VASP, optB88-vdW single point, 2 runs (6 atoms): 20 s (72 k-points, spin-polarised, light settings) and 28 s (320 k-points) on 16 vCPUs (Intel Xeon).", "The learned potential PET-OMat, finite-difference Hessian to precondition DFT's relaxation (6 atoms): 12 s on 4 vCPUs (AMD EPYC).", "VASP, optB88-vdW relaxation (6 atoms, 72 k-points, 3 steps): 46 s on 16 vCPUs (Intel Xeon).", "VASP, optB88-vdW single point with band energies (6 atoms, 144 k-points, bands at 121 k-points): 30 s on 16 vCPUs (AMD EPYC).", "Together these used 34 vCPU-minutes."]}}